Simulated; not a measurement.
{"formula": "BaNi3Sb2", "space_group": "C2/m", "property": "Bader charges", "method": {"name": "r²SCAN, with Bader's analysis of the density", "program": "our DFT code", "known_error": "In our tests on over 100 crystals, our DFT code's and VASP's mean charges of an element differed by 0.01 e in the median, and by about 0.3 e at most, in perchlorates, where our DFT code's match a calculation with all the electrons."}, "notes": ["Sites are numbered by element in the order of the structure's list, and are given only where an element's atoms differ by 0.05 e or more.", "A Bader charge is not an oxidation state: in a salt it's usually smaller, and in an alloy it also counts how the atoms share the space.", "Our own script averages the atoms' charges, and gives any maximum of the density on a bond between two like atoms of a non-metal or metalloid to those atoms.", "Electrons between the atoms, as in an electride, count as an atom's unless the density has a maximum there.", "The values leave out spin–orbit coupling."], "values": {"mean_charges_e": {"Ba": 1.25, "Ni": -0.17, "Sb": -0.37}, "charges_of_unlike_sites_e": {"Ni1": -0.18, "Ni2": -0.2, "Ni3": -0.13, "Sb1": -0.33, "Sb2": -0.41}, "mean_basin_volumes_Å3": {"Ba": 28.1, "Ni": 14.3, "Sb": 27.6}}, "structure": {"cell": {"a": 16.492, "b": 4.251, "c": 7.881, "beta": 113.98}, "sites": [["Ba", "4i", 0.1488, 0, 0.0724], ["Ni", "4i", 0.0259, 0, 0.3857], ["Ni", "4i", 0.3053, 0, 0.5351], ["Ni", "4i", 0.4177, 0, 0.3893], ["Sb", "4i", 0.1798, 0, 0.6423], ["Sb", "4i", 0.4709, 0, 0.7629]], "relaxed_in": "r²SCAN", "starting_structure": "a calculated one from the Alexandria database"}, "ground_state": {"method": "r²SCAN", "program": "our DFT code", "energy_above_hull_meV_per_atom": 63, "magnetic_order": "none"}, "run_times": {"this_property": ["Our DFT code, r²SCAN single point with Bader charges (12 atoms, 384 k-points): 32 s on 16 vCPUs (AMD EPYC)."]}}